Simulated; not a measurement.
{"formula": "Ba2SrCaAg", "space_group": "P4/mmm", "property": "orbital make-up of the electronic states", "method": {"name": "r²SCAN, with Löwdin's projections of the states", "program": "our DFT code", "known_error": "In our tests on 61 crystals, our DFT code and VASP agreed within 0.05 eV on a centre and 1 point on a share nine times in ten, but another choice of orbitals often changes a share by 10 to 60% of itself, and typically moves a centre by 0.1 eV, or by 0.3 for an early metal's d and 0.7 for a metal's p."}, "notes": ["Our DFT code projects the states on free atoms' orbitals, made orthogonal by Löwdin's method, and our own script averages over energy, so counts and shares are approximate.", "A shell's centre is the mean energy of the middle 80% of its filled states, over all its element's atoms, and its marks are the means around their 10% and 90% points. Its count includes its share of the bonds, so a formally empty shell has one too.", "Energies are from the Fermi level, and states are counted down to −12 eV, or −17 for Ba 5p. A shell may have gaps between its marks, so its centre is a mean and needn't be a level. Weight in a distant band can pull a mark far out, and the centre too.", "Densities of states are of both spins, and are converged to about 5%, except beside narrow peaks and in dips. Those at the Fermi level are averaged over about 0.1 eV, so beside a steep edge they take in its tail.", "The rest of the states lies in shells that aren't named, such as most elements' outer s, or in no orbital, as between the atoms. Most metals' empty p shells aren't projected on, so their neighbours' counts and shares take in part of that weight.", "The empty d shells of Ba, Sr and Ca are projected on for the shares, and not for the counts.", "The d shells of Ba, Sr and Ca are wide enough to take in part of the neighbours' states, so their weight at the Fermi level can be too high.", "These states are calculated without spin–orbit coupling, which would split Ba 5p."], "values": {"filled_shells": {"Ba 5p": {"electrons_per_atom": 6.0, "centre_eV": -14.62, "lower_mark_eV": -14.7, "upper_mark_eV": -14.5}, "Ag 4d": {"electrons_per_atom": 9.9, "centre_eV": -5.41, "lower_mark_eV": -5.5, "upper_mark_eV": -5.3}}, "states_at_the_fermi_level_per_eV_per_atom": 0.78, "mean_states_per_eV_per_atom_in_ranges_from_the_fermi_level": {"−1.5 to 0 eV": 0.67, "−0.3 to 0 eV": 0.74, "0 to 0.3 eV": 1.44, "0 to 1.5 eV": 1.62}, "shares_at_the_fermi_level_percent": {"Ba 5d": 46, "Sr 4d": 22, "Ca 3d": 8, "Ag 4d": 1, "the rest": 23}, "states_at_the_fermi_level_per_eV_per_atom_of_its_element": {"Ba 5d": 0.9, "Sr 4d": 0.87, "Ca 3d": 0.32, "Ag 4d": 0.021}}, "structure": {"cell": {"a": 6.53, "c": 6.067}, "sites": [["Ba", "2e", 0, 0.5, 0.5], ["Sr", "1a", 0, 0, 0], ["Ca", "1c", 0.5, 0.5, 0], ["Ag", "1d", 0.5, 0.5, 0.5]], "relaxed_in": "r²SCAN", "starting_structure": "a calculated one from the Alexandria database"}, "ground_state": {"method": "r²SCAN", "program": "our DFT code", "energy_above_hull_meV_per_atom": 78, "magnetic_order": "none"}, "notes_on_the_results": {"notes": ["Within 1.5 eV of the Fermi level the density of states, per eV and atom and averaged over about 0.1 eV, is highest (2.01) at +0.75 eV. Within 1.5 eV of the Fermi level it is lowest (0.20) at −1.45 eV."]}, "run_times": {"this_property": ["Our DFT code, r²SCAN single point with density of states, 2 runs (5 atoms, 6×6×6 k-mesh, 1,100-point k-mesh for the density of states): 29 to 30 s each on 4 vCPUs (AMD EPYC).", "Of these, the runs added for the analysis of the shells (methods run: r²SCAN) used 2.0 vCPU-minutes.", "Of these, the runs added for the analysis of the Fermi level (methods run: r²SCAN) used 1.9 vCPU-minutes.", "A calculation may also rest on runs that weren't added for it."]}}